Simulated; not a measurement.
{"material": "amorphous Si₀.₉Ga₀.₁O₁.₆₇N₀.₁₉ on monolayer MoTe₂", "family": "amorphous insulators on monolayer channels", "design": {"channel": "MoTe2", "host": "Si", "guest": "Ga", "share": 0.1, "nitrogen": 0.1}, "what": "one periodic stack of amorphous Si₀.₉Ga₀.₁O₁.₆₇N₀.₁₉ and monolayer MoTe₂, with two interfaces", "formula": "Ga6Mo12H8N12O97Si51Te24", "method": "A stack is periodic, with one perfect trigonal prismatic sheet of 12 formula units between the two faces of a film of the insulator. The film was melted and quenched alone by the learned potential PET-MAD, with every mass set to 25 u, and four hydrogens on each face, which extra anions balance (two H₂O in an oxide). Restraints kept it within 21 Å, the anions apart, and each hydrogen on an anion near its face. That potential, with D3's dispersion, laid the sheet on the film and set the stack's height. Then r²SCAN+rVV10 relaxed its atoms for up to about eight steps at Γ, and r²SCAN at one other k-point lined up the sheet and the film's middle by the potentials at their atoms. The insulator's edges are medians over 6 cells of the glass alone, which PET-MAD quenched and r²SCAN relaxed. They are from PBE0 with 1/ε∞ of exact exchange, in one snapshot of PET-MAD's zero-point and 300 K vibrations. The sheet is cut from the 2H crystal, as r²SCAN+rVV10 relaxes that. Its edges are the free sheet's in HSE06, each moved as spin–orbit coupling moves r²SCAN's. The code is our DFT code, but for the crystal, the spin–orbit shifts and the glass's ε∞, which are VASP's.", "check_against_measurements": {"summary": "This method failed its check, against 20 barriers for holes by photoemission on MoS₂ and WS₂ of one or more layers. A change of insulator was 1.31 eV off (root mean square), where 0.5 was allowed and predicting no change gives 1.28. The values were 1.0 eV off, and the worst, one each of TiO₂ and ZnO, 2.5 eV. Three changes of channel on silica were 0.95 eV off, against 0.57. Six conduction edges by internal photoemission were from 0.4 eV too low to 1.4 eV too high. These figures are from before hydrogen was tethered to the anions in the melt. The channel's gap, which the barrier for electrons subtracts, is unchecked, as are the density, the permittivity and the bonds.", "properties": {}}, "caveats": ["The barriers rest on the dipoles of the film's faces, which the potential and the assumed amount of hydrogen set, and the standard errors leave that out. The potential feels no long-range field, and nothing keeps a film unpolarised. So a stack's barriers are for the film's middle, between faces whose own can differ by 2 eV. An insulator that is grown on a sheet may meet it quite differently, and its screening of the sheet's gap isn't included.", "A stack has a gap if r²SCAN gives it over 0.3 eV at its one k-point. The others are averaged in, and the mean is unsound if they are the majority.", "By our own rule, a cell is partly crystallised if its cations' strongest Bragg peak is over half a perfect crystal's. Glassy ones have 0.15 to 0.4 of it, and some lie between.", "The hybrid's gaps of these glasses can miss those of real films by about 2 eV either way. Silica's is 9.9 eV against a measured 8.9 (Afanas'ev and Stesmans, 2000).", "The quick quench leaves defects in some films, such as molecules of water, or silicon with under four anions."], "against_photoemission": "This very pair wasn't compared. In the check's SiO₂ on multilayer MoTe₂, the insulator's conduction edge over the channel's valence edge is 0.28 eV below one group's measured value. Nitrogen moves the valence edge, and this design may miss by another amount.", "this_stack": {"electron_barrier_ev": 2.481, "hole_barrier_ev": 4.311, "r2scan_gap_at_one_k_point_ev": 1.517}, "mean_of_all_stacks": {"electron_barrier_ev": 2.144, "hole_barrier_ev": 4.65, "percent_with_a_gap": 75.0}, "partly_crystallised": false, "strongest_bragg_peak_of_the_cations": 0.152, "closest_pair_across_without_hydrogen": {"atoms": "Te–O", "angstrom": 3.12}, "hydrogens_on_no_anion": 0, "oxygens_with_two_or_more_hydrogens": 0, "silicons_with_under_four_anions": 0, "quench_ps": 13.8, "structure_from_learned_potential": {"lattice_angstrom": [[12.271, 0.0, 0.0], [-6.135, 10.627, 0.0], [0.0, 0.0, 28.117]], "sites_fractional": [["Mo", 0.1637, 0.6723, 0.0618], ["Te", 0.8318, 0.3404, 0.996], ["Te", 0.8339, 0.3419, 0.1217], ["Mo", 0.3315, 0.0066, 0.0624], ["Te", 0.9991, 0.6748, 0.9971], ["Te", 0.9967, 0.6715, 0.1255], ["Mo", 0.1623, 0.1715, 0.0632], ["Te", 0.8314, 0.8388, 0.9976], ["Te", 0.8308, 0.8408, 0.1251], ["Mo", 0.3312, 0.5086, 0.063], ["Te", 0.999, 0.1713, 0.9968], ["Te", 0.9951, 0.1734, 0.1254], ["Mo", 0.4981, 0.8406, 0.0616], ["Te", 0.1673, 0.5083, 0.9971], ["Te", 0.1621, 0.5052, 0.1257], ["Mo", 0.4996, 0.3399, 0.0627], ["Te", 0.1631, 0.0056, 0.9993], ["Te", 0.1643, 0.0053, 0.1265], ["Mo", 0.6642, 0.6727, 0.0616], ["Te", 0.3302, 0.3398, 0.0014], ["Te", 0.3316, 0.3401, 0.1265], ["Mo", 0.8309, 0.007, 0.0608], ["Te", 0.4972, 0.6729, 0.998], ["Te", 0.4993, 0.6753, 0.1261], ["Mo", 0.6642, 0.173, 0.0601], ["Te", 0.33, 0.8395, 0.9983], ["Te", 0.3312, 0.8391, 0.1257], ["Mo", 0.8317, 0.5085, 0.06], ["Te", 0.4959, 0.1728, 0.9975], ["Te", 0.5005, 0.1729, 0.1258], ["Mo", 0.9974, 0.8389, 0.0622], ["Te", 0.6627, 0.5057, 0.9971], ["Te", 0.6669, 0.5073, 0.1255], ["Mo", 0.0002, 0.3402, 0.0597], ["Te", 0.6637, 0.0054, 0.9965], ["Te", 0.6651, 0.0089, 0.1247], ["O", 0.7934, 0.8746, 0.5987], ["O", 0.5912, 0.0996, 0.5476], ["O", 0.5396, 0.5264, 0.8652], ["O", 0.7961, 0.7205, 0.831], ["O", 0.4287, 0.8878, 0.3545], ["Si", 0.2495, 0.1714, 0.478], ["N", 0.8788, 0.5476, 0.4326], ["Si", 0.1923, 0.9798, 0.8678], ["Si", 0.7416, 0.3228, 0.713], ["O", 0.808, 0.4205, 0.6694], ["Ga", 0.9214, 0.8492, 0.3028], ["Ga", 0.5188, 0.4916, 0.3409], ["O", 0.6444, 0.5842, 0.6968], ["O", 0.9904, 0.4788, 0.608], ["Si", 0.6903, 0.3, 0.2665], ["O", 0.1398, 0.202, 0.4898], ["O", 0.015, 0.3812, 0.4404], ["O", 0.9511, 0.1405, 0.4443], ["O", 0.6184, 0.534, 0.7864], ["O", 0.044, 0.0346, 0.6412], ["O", 0.6598, 0.8131, 0.6729], ["O", 0.9357, 0.7172, 0.505], ["Si", 0.9502, 0.7051, 0.5619], ["O", 0.3521, 0.9556, 0.2788], ["O", 0.7291, 0.3408, 0.5867], ["N", 0.8236, 0.5677, 0.5852], ["O", 0.6699, 0.1152, 0.3733], ["Si", 0.6606, 0.9268, 0.2769], ["Si", 0.712, 0.7606, 0.3373], ["Si", 0.3476, 0.6177, 0.7224], ["O", 0.6925, 0.4494, 0.5018], ["O", 0.7127, 0.087, 0.4612], ["Si", 0.6884, 0.5232, 0.739], ["Si", 0.171, 0.5745, 0.3069], ["O", 0.0523, 0.4859, 0.7965], ["O", 0.3701, 0.4289, 0.5334], ["Si", 0.0343, 0.0103, 0.8049], ["O", 0.6426, 0.9671, 0.6082], ["Ga", 0.7361, 0.2369, 0.5406], ["O", 0.4206, 0.4481, 0.287], ["N", 0.4371, 0.9298, 0.88], ["O", 0.3505, 0.2058, 0.5196], ["O", 0.3243, 0.7321, 0.7042], ["Si", 0.1071, 0.579, 0.5734], ["N", 0.645, 0.3684, 0.7395], ["O", 0.5097, 0.3111, 0.8295], ["O", 0.9045, 0.0122, 0.8007], ["O", 0.7348, 0.9172, 0.2305], ["O", 0.7558, 0.7861, 0.7485], ["O", 0.2422, 0.9825, 0.8126], ["O", 0.3848, 0.6491, 0.5204], ["O", 0.2526, 0.907, 0.399], ["Si", 0.2814, 0.2476, 0.761], ["Si", 0.9775, 0.3496, 0.7694], ["Si", 0.7637, 0.5468, 0.3085], ["O", 0.4888, 0.0397, 0.4326], ["Si", 0.7745, 0.4146, 0.4654], ["O", 0.2702, 0.2446, 0.5985], ["O", 0.7746, 0.2886, 0.3089], ["Si", 0.6024, 0.0758, 0.7508], ["O", 0.141, 0.3041, 0.3927], ["O", 0.7269, 0.4474, 0.2636], ["Si", 0.1712, 0.0987, 0.3119], ["O", 0.8459, 0.9947, 0.5048], ["O", 0.3235, 0.2699, 0.4337], ["N", 0.0554, 0.9833, 0.2776], ["O", 0.6567, 0.1698, 0.7042], ["Si", 0.9909, 0.3788, 0.4978], ["O", 0.2917, 0.7114, 0.2925], ["Si", 0.6783, 0.578, 0.8398], ["Si", 0.4115, 0.1012, 0.2964], ["Si", 0.6557, 0.8426, 0.6178], ["N", 0.5345, 0.3891, 0.5804], ["O", 0.8442, 0.878, 0.3541], ["O", 0.1496, 0.1332, 0.7806], ["O", 0.2171, 0.4709, 0.3049], ["O", 0.4699, 0.9447, 0.7429], ["O", 0.1177, 0.5766, 0.3598], ["O", 0.3423, 0.3657, 0.799], ["Si", 0.3887, 0.3185, 0.5606], ["O", 0.6268, 0.8092, 0.3121], ["Ga", 0.97, 0.5534, 0.3794], ["O", 0.5175, 0.7246, 0.5987], ["Si", 0.1574, 0.871, 0.7744], ["O", 0.6495, 0.4689, 0.3467], ["N", 0.0128, 0.8682, 0.7775], ["Si", 0.9042, 0.6965, 0.4497], ["Si", 0.6493, 0.7053, 0.4365], ["Si", 0.6395, 0.1363, 0.4272], ["O", 0.7571, 0.0646, 0.2983], ["O", 0.1438, 0.0313, 0.3646], ["O", 0.3583, 0.4266, 0.368], ["O", 0.186, 0.0279, 0.4578], ["O", 0.902, 0.5787, 0.326], ["Si", 0.8546, 0.7552, 0.776], ["N", 0.8476, 0.3641, 0.5029], ["O", 0.3048, 0.0885, 0.8989], ["O", 0.0624, 0.3387, 0.7278], ["Si", 0.1887, 0.6086, 0.8054], ["O", 0.5633, 0.1536, 0.7881], ["Si", 0.563, 0.9606, 0.5606], ["Si", 0.4359, 0.3871, 0.8433], ["Si", 0.526, 0.2613, 0.7775], ["Si", 0.8503, 0.4601, 0.6149], ["O", 0.6819, 0.2845, 0.4347], ["N", 0.7588, 0.0448, 0.8667], ["O", 0.2486, 0.6296, 0.5941], ["Si", 0.1695, 0.3518, 0.6904], ["O", 0.0967, 0.507, 0.5233], ["O", 0.0768, 0.6929, 0.5679], ["Si", 0.4005, 0.9826, 0.3861], ["O", 0.6738, 0.8475, 0.4394], ["O", 0.1637, 0.8449, 0.8882], ["Si", 0.4017, 0.5396, 0.4967], ["Si", 0.3959, 0.8577, 0.2981], ["O", 0.494, 0.661, 0.7302], ["O", 0.5209, 0.9013, 0.2655], ["O", 0.2889, 0.586, 0.7758], ["O", 0.8548, 0.3455, 0.7475], ["Si", 0.9998, 0.2586, 0.4107], ["N", 0.0185, 0.0879, 0.5627], ["O", 0.3045, 0.1365, 0.2868], ["Si", 0.7829, 0.1755, 0.3357], ["Si", 0.8226, 0.0838, 0.8124], ["Si", 0.1187, 0.1704, 0.6098], ["O", 0.7406, 0.5058, 0.8674], ["O", 0.2718, 0.5024, 0.6859], ["Si", 0.2834, 0.389, 0.3129], ["O", 0.6072, 0.9011, 0.5184], ["O", 0.2337, 0.9012, 0.7231], ["Si", 0.9868, 0.131, 0.5061], ["Ga", 0.277, 0.8034, 0.8632], ["O", 0.1064, 0.2788, 0.6413], ["Si", 0.1464, 0.9456, 0.4097], ["N", 0.7692, 0.689, 0.2984], ["O", 0.4161, 0.8553, 0.568], ["Si", 0.3222, 0.8391, 0.7369], ["O", 0.2232, 0.6359, 0.8613], ["O", 0.3036, 0.4784, 0.4524], ["O", 0.0628, 0.5336, 0.2665], ["O", 0.9164, 0.2371, 0.3627], ["O", 0.9294, 0.2338, 0.8063], ["O", 0.711, 0.0502, 0.771], ["Ga", 0.5999, 0.9844, 0.8717], ["O", 0.0164, 0.8087, 0.4169], ["O", 0.4318, 0.1043, 0.3533], ["O", 0.976, 0.8358, 0.585], ["Si", 0.2755, 0.3645, 0.4177], ["O", 0.5408, 0.605, 0.4704], ["O", 0.9715, 0.2534, 0.5245], ["O", 0.3894, 0.2095, 0.7519], ["O", 0.25, 0.2919, 0.7122], ["O", 0.1837, 0.2388, 0.3095], ["Si", 0.9491, 0.9514, 0.5958], ["O", 0.61, 0.6611, 0.3779], ["Si", 0.717, 0.9607, 0.4788], ["O", 0.5407, 0.2045, 0.2717], ["N", 0.2179, 0.7631, 0.7879], ["Si", 0.391, 0.711, 0.5719], ["O", 0.0734, 0.0031, 0.8604], ["O", 0.7771, 0.7025, 0.4418], ["O", 0.8382, 0.6259, 0.7508], ["O", 0.3389, 0.3167, 0.8873], ["Si", 0.6754, 0.4459, 0.561], ["Si", 0.637, 0.7101, 0.7122], ["O", 0.7271, 0.2532, 0.2182], ["H", 0.6954, 0.836, 0.2152], ["H", 0.9945, 0.5465, 0.2767], ["H", 0.815, 0.2789, 0.2162], ["H", 0.0711, 0.9846, 0.2423], ["H", 0.4287, 0.0057, 0.8893], ["H", 0.8309, 0.5485, 0.8662], ["H", 0.3196, 0.1745, 0.8951], ["H", 0.3609, 0.3596, 0.9177]]}, "structure_after_r2scan": {"lattice_angstrom": [[12.271, 0.0, 0.0], [-6.135, 10.627, 0.0], [0.0, 0.0, 28.117]], "sites_fractional": [["Mo", 0.1399, 0.6799, 0.0637], ["Te", 0.8259, 0.3656, 0.0039], ["Te", 0.8289, 0.3676, 0.1178], ["Mo", 0.3246, 0.0472, 0.0639], ["Te", 0.9914, 0.6983, 0.996], ["Te", 0.9898, 0.6963, 0.1306], ["Mo", 0.1405, 0.1808, 0.0642], ["Te", 0.8246, 0.8631, 0.0049], ["Te", 0.8241, 0.8639, 0.1205], ["Mo", 0.3247, 0.5495, 0.064], ["Te", 0.9923, 0.1963, 0.9955], ["Te", 0.9896, 0.1978, 0.1301], ["Mo", 0.507, 0.8644, 0.0633], ["Te", 0.1596, 0.533, 0.9959], ["Te", 0.1568, 0.5297, 0.1304], ["Mo", 0.5079, 0.3644, 0.064], ["Te", 0.1569, 0.0306, 0.9976], ["Te", 0.1577, 0.0304, 0.1307], ["Mo", 0.6406, 0.6807, 0.0632], ["Te", 0.3241, 0.3658, 0.0079], ["Te", 0.3245, 0.3649, 0.1224], ["Mo", 0.8249, 0.0473, 0.0626], ["Te", 0.4909, 0.6982, 0.9964], ["Te", 0.4923, 0.6992, 0.1305], ["Mo", 0.6424, 0.1821, 0.0627], ["Te", 0.3225, 0.8634, 0.0061], ["Te", 0.3239, 0.8632, 0.1218], ["Mo", 0.8247, 0.5492, 0.0625], ["Te", 0.4907, 0.1978, 0.9967], ["Te", 0.493, 0.1976, 0.1305], ["Mo", 0.0073, 0.8632, 0.0638], ["Te", 0.6563, 0.5302, 0.9961], ["Te", 0.6585, 0.5313, 0.1303], ["Mo", 0.0104, 0.3645, 0.062], ["Te", 0.6574, 0.0306, 0.9962], ["Te", 0.6585, 0.0321, 0.1296], ["O", 0.7904, 0.871, 0.5968], ["O", 0.5932, 0.0944, 0.5492], ["O", 0.5501, 0.5197, 0.867], ["O", 0.8019, 0.7152, 0.8305], ["O", 0.4297, 0.8839, 0.3517], ["Si", 0.2479, 0.1637, 0.4758], ["N", 0.8741, 0.5412, 0.4301], ["Si", 0.1959, 0.9668, 0.8666], ["Si", 0.7449, 0.3143, 0.7127], ["O", 0.8021, 0.4102, 0.6678], ["Ga", 0.9116, 0.8504, 0.2976], ["Ga", 0.5192, 0.4877, 0.3404], ["O", 0.648, 0.5741, 0.6971], ["O", 0.9876, 0.4728, 0.6071], ["Si", 0.6888, 0.3003, 0.2656], ["O", 0.1355, 0.1895, 0.4879], ["O", 0.0207, 0.3858, 0.4395], ["O", 0.9473, 0.1441, 0.4439], ["O", 0.6235, 0.527, 0.7871], ["O", 0.0432, 0.0254, 0.6396], ["O", 0.6628, 0.8015, 0.6721], ["O", 0.9383, 0.7068, 0.5036], ["Si", 0.9486, 0.6999, 0.5609], ["O", 0.3569, 0.9536, 0.2758], ["O", 0.7283, 0.3366, 0.584], ["N", 0.8216, 0.5628, 0.5843], ["O", 0.671, 0.1111, 0.3739], ["Si", 0.6637, 0.9245, 0.279], ["Si", 0.7114, 0.7593, 0.3391], ["Si", 0.3529, 0.614, 0.7213], ["O", 0.6914, 0.4452, 0.5004], ["O", 0.7057, 0.0797, 0.4624], ["Si", 0.6932, 0.5152, 0.7398], ["Si", 0.1714, 0.5722, 0.3048], ["O", 0.056, 0.4796, 0.797], ["O", 0.3654, 0.4202, 0.5327], ["Si", 0.0398, 0.0032, 0.8046], ["O", 0.637, 0.9578, 0.611], ["Ga", 0.7368, 0.2309, 0.5385], ["O", 0.4212, 0.4443, 0.2866], ["N", 0.4451, 0.9209, 0.8864], ["O", 0.349, 0.199, 0.5176], ["O", 0.3345, 0.7295, 0.7007], ["Si", 0.1053, 0.5759, 0.5736], ["N", 0.652, 0.3609, 0.7416], ["O", 0.521, 0.304, 0.8322], ["O", 0.9113, 0.0076, 0.8], ["O", 0.7492, 0.9115, 0.2374], ["O", 0.7595, 0.7782, 0.7481], ["O", 0.2461, 0.9707, 0.8118], ["O", 0.3831, 0.6427, 0.5204], ["O", 0.2492, 0.8986, 0.395], ["Si", 0.29, 0.2436, 0.7646], ["Si", 0.983, 0.3443, 0.7697], ["Si", 0.7623, 0.5471, 0.3074], ["O", 0.484, 0.0312, 0.4308], ["Si", 0.7719, 0.4091, 0.4637], ["O", 0.2684, 0.2344, 0.5967], ["O", 0.7688, 0.2877, 0.3097], ["Si", 0.6057, 0.0667, 0.751], ["O", 0.1399, 0.3008, 0.3917], ["O", 0.7261, 0.4479, 0.2628], ["Si", 0.1678, 0.0936, 0.3098], ["O", 0.8479, 0.9921, 0.5027], ["O", 0.3211, 0.2645, 0.4321], ["N", 0.0498, 0.9844, 0.2747], ["O", 0.6597, 0.1614, 0.7045], ["Si", 0.992, 0.3794, 0.4966], ["O", 0.2926, 0.7082, 0.2898], ["Si", 0.6865, 0.5718, 0.84], ["Si", 0.4102, 0.0974, 0.2943], ["Si", 0.653, 0.8344, 0.6182], ["N", 0.5327, 0.382, 0.5786], ["O", 0.8466, 0.8765, 0.3535], ["O", 0.1564, 0.1274, 0.7815], ["O", 0.2168, 0.4677, 0.3036], ["O", 0.4734, 0.9359, 0.7432], ["O", 0.117, 0.5759, 0.3573], ["O", 0.3483, 0.3551, 0.8052], ["Si", 0.3867, 0.3104, 0.5592], ["O", 0.6257, 0.8124, 0.3175], ["Ga", 0.9688, 0.5527, 0.3768], ["O", 0.5146, 0.7168, 0.5989], ["Si", 0.1623, 0.8636, 0.7719], ["O", 0.6507, 0.4669, 0.3466], ["N", 0.0175, 0.8623, 0.7761], ["Si", 0.9026, 0.6896, 0.4486], ["Si", 0.6477, 0.6996, 0.4376], ["Si", 0.6348, 0.1292, 0.4271], ["O", 0.7569, 0.0652, 0.2986], ["O", 0.1395, 0.0227, 0.362], ["O", 0.358, 0.4242, 0.3673], ["O", 0.1875, 0.0213, 0.4547], ["O", 0.9022, 0.5818, 0.3242], ["Si", 0.8597, 0.7486, 0.7755], ["N", 0.8462, 0.3581, 0.5004], ["O", 0.3104, 0.0705, 0.8983], ["O", 0.0721, 0.3328, 0.7301], ["Si", 0.191, 0.6074, 0.8031], ["O", 0.57, 0.1451, 0.7892], ["Si", 0.5625, 0.9548, 0.5624], ["Si", 0.4461, 0.3771, 0.8483], ["Si", 0.5338, 0.2542, 0.7798], ["Si", 0.8473, 0.4539, 0.614], ["O", 0.6745, 0.2765, 0.4351], ["N", 0.7643, 0.0348, 0.8664], ["O", 0.2462, 0.6231, 0.5941], ["Si", 0.1786, 0.3468, 0.6926], ["O", 0.0948, 0.5086, 0.5225], ["O", 0.0759, 0.6908, 0.57], ["Si", 0.3981, 0.9758, 0.3835], ["O", 0.6694, 0.8409, 0.4403], ["O", 0.1631, 0.8306, 0.8874], ["Si", 0.3994, 0.5328, 0.4967], ["Si", 0.3984, 0.8541, 0.2951], ["O", 0.498, 0.6526, 0.7302], ["O", 0.525, 0.8957, 0.2635], ["O", 0.2922, 0.584, 0.7742], ["O", 0.8647, 0.3406, 0.7438], ["Si", 0.9999, 0.2613, 0.4098], ["N", 0.0142, 0.0877, 0.5632], ["O", 0.3, 0.1281, 0.2848], ["Si", 0.7818, 0.1765, 0.3355], ["Si", 0.8268, 0.0762, 0.8119], ["Si", 0.1185, 0.1636, 0.6101], ["O", 0.752, 0.5006, 0.866], ["O", 0.2769, 0.4971, 0.6853], ["Si", 0.2837, 0.3862, 0.312], ["O", 0.6112, 0.8967, 0.521], ["O", 0.2439, 0.9036, 0.7212], ["Si", 0.9857, 0.1301, 0.5055], ["Ga", 0.2853, 0.7928, 0.8744], ["O", 0.1127, 0.2711, 0.6441], ["Si", 0.1438, 0.9377, 0.4069], ["N", 0.7621, 0.6866, 0.298], ["O", 0.415, 0.8488, 0.5676], ["Si", 0.3249, 0.8325, 0.7341], ["O", 0.2278, 0.6322, 0.8592], ["O", 0.3022, 0.4732, 0.452], ["O", 0.0631, 0.5304, 0.2644], ["O", 0.9168, 0.2424, 0.362], ["O", 0.9298, 0.2272, 0.8061], ["O", 0.7148, 0.0408, 0.7706], ["Ga", 0.6068, 0.9766, 0.8741], ["O", 0.0143, 0.8011, 0.4154], ["O", 0.4298, 0.0986, 0.3514], ["O", 0.9708, 0.832, 0.5809], ["Si", 0.2744, 0.3605, 0.4166], ["O", 0.5396, 0.5978, 0.4712], ["O", 0.9762, 0.2558, 0.5239], ["O", 0.3969, 0.2045, 0.755], ["O", 0.2632, 0.2931, 0.7157], ["O", 0.1853, 0.236, 0.3091], ["Si", 0.9458, 0.9475, 0.5943], ["O", 0.6108, 0.6563, 0.3792], ["Si", 0.715, 0.9553, 0.4794], ["O", 0.539, 0.205, 0.2712], ["N", 0.2115, 0.7497, 0.7805], ["Si", 0.3888, 0.7045, 0.572], ["O", 0.0784, 0.9925, 0.8598], ["O", 0.7772, 0.7003, 0.4435], ["O", 0.8429, 0.6185, 0.7507], ["O", 0.3596, 0.3034, 0.8942], ["Si", 0.6743, 0.44, 0.5595], ["Si", 0.6405, 0.7001, 0.7122], ["O", 0.724, 0.2527, 0.2177], ["H", 0.7108, 0.8435, 0.2149], ["H", 0.9961, 0.5461, 0.2735], ["H", 0.808, 0.3045, 0.2054], ["H", 0.063, 0.9912, 0.2391], ["H", 0.4358, 0.997, 0.8948], ["H", 0.8423, 0.5426, 0.8643], ["H", 0.329, 0.1581, 0.898], ["H", 0.3566, 0.3469, 0.9226]]}, "definitions": "The barrier for holes is the channel's valence edge less the insulator's, and that for electrons is the insulator's conduction edge less the channel's. By our own rule, the glass's valence edge passes over one filled level for every 20 anions, which in oxides usually puts it 0.2 to 0.7 eV under the highest, and with nitrogen can put it further. Its conduction edge passes over up to as many empty levels that are spread over fewer than ten atoms.", "run_times": ["r²SCAN and HSE06 on the channel in our DFT code, 2 runs (3 to 12 atoms): 17 to 235 s each on 16 vCPUs (AMD EPYC, Intel Xeon).", "melt, quench and vibrations of the glass with PET-MAD, 6 runs (117 atoms): 2,548 to 3,934 s each on 4 vCPUs (AMD EPYC).", "r²SCAN relaxation of the glass in our DFT code, 6 runs (117 atoms): 154 to 211 s each on 16 vCPUs (AMD EPYC).", "levels of the glass in our DFT code, once with HSE06 and twice with dielectric-dependent PBE0, 6 runs (117 atoms): 202 to 371 s each on 16 vCPUs (AMD EPYC).", "melt and quench of the film with PET-MAD, 16 runs (174 atoms): 1,606 to 3,369 s each on 4 vCPUs (AMD EPYC, Intel Xeon).", "relaxation of the sheet on the film with PET-MAD and D3, 16 runs (210 atoms): 471 to 1,171 s each on 4 vCPUs (AMD EPYC, Intel Xeon).", "r²SCAN+rVV10 relaxation of the stack in our DFT code, 16 runs (210 atoms): 83 to 332 s each on 16 vCPUs (AMD EPYC)."]}